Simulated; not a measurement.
{"formula": "Sc3RuCu2", "space_group": "P4/mmm", "property": "orbital make-up of the electronic states", "method": {"name": "r²SCAN, with Löwdin's projections of the states", "program": "our DFT code", "known_error": "In our tests on 61 crystals, our DFT code and VASP agreed within 0.05 eV on a centre and 1 point on a share nine times in ten, but another choice of orbitals often changes a share by 10 to 60% of itself, and typically moves a centre by 0.1 eV, or by 0.3 for an early metal's d and 0.7 for a metal's p."}, "notes": ["Our DFT code projects the states on free atoms' orbitals, made orthogonal by Löwdin's method, and our own script averages over energy, so counts and shares are approximate.", "A shell's centre is the mean energy of the middle 80% of its filled states, over all its element's atoms, and its marks are the means around their 10% and 90% points. Its count includes its share of the bonds, so a formally empty shell has one too.", "Energies are from the Fermi level, and states are counted down to −12 eV, or −17 for Sc 3d. A shell may have gaps between its marks, so its centre is a mean and needn't be a level. Weight in a distant band can pull a mark far out, and the centre too.", "Densities of states are of both spins, and are converged to about 5%, except beside narrow peaks and in dips. Those at the Fermi level are averaged over about 0.1 eV, so beside a steep edge they take in its tail.", "The rest of the states lies in shells that aren't named, such as most elements' outer s, or in no orbital, as between the atoms. Most metals' empty p shells aren't projected on, so their neighbours' counts and shares take in part of that weight.", "The d shell of Sc is wide enough to take in part of the neighbours' states, so its weight in the filled states and at the Fermi level can be too high."], "values": {"filled_shells": {"Sc 3d": {"electrons_per_atom": 1.9, "centre_eV": -1.99, "lower_mark_eV": -3.9, "upper_mark_eV": -0.3}, "Ru 4d": {"electrons_per_atom": 7.6, "centre_eV": -2.09, "lower_mark_eV": -3.4, "upper_mark_eV": -1.1}, "Cu 3d": {"electrons_per_atom": 9.7, "centre_eV": -3.36, "lower_mark_eV": -3.8, "upper_mark_eV": -2.7}}, "states_at_the_fermi_level_per_eV_per_atom": 0.6, "mean_states_per_eV_per_atom_in_ranges_from_the_fermi_level": {"−1.5 to 0 eV": 0.68, "−0.3 to 0 eV": 0.6, "0 to 0.3 eV": 0.63, "0 to 1.5 eV": 0.64}, "shares_at_the_fermi_level_percent": {"Sc 3d": 53, "Ru 4d": 7, "Cu 3d": 6, "the rest": 34}, "states_at_the_fermi_level_per_eV_per_atom_of_its_element": {"Sc 3d": 0.64, "Ru 4d": 0.26, "Cu 3d": 0.1}}, "structure": {"cell": {"a": 3.221, "c": 9.697}, "sites": [["Sc", "1a", 0, 0, 0], ["Sc", "2g", 0, 0, 0.3409], ["Ru", "1d", 0.5, 0.5, 0.5], ["Cu", "2h", 0.5, 0.5, 0.1687]], "relaxed_in": "r²SCAN", "starting_structure": "a calculated one from the Alexandria database"}, "ground_state": {"method": "r²SCAN", "program": "our DFT code", "energy_above_hull_meV_per_atom": 0, "magnetic_order": "none"}, "notes_on_the_results": {"notes": ["Within 1.5 eV of the Fermi level the density of states, per eV and atom and averaged over about 0.1 eV, is highest (1.13) at the lower end of that range. Within 1.5 eV of the Fermi level it is lowest (0.36) at +1.25 eV."]}, "run_times": {"this_property": ["Our DFT code, r²SCAN single point with density of states (6 atoms, 484 k-points, 2,800-point k-mesh for the density of states): 30 s on 4 vCPUs (AMD EPYC)."]}}